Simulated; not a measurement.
{"formula": "BaMg2O3", "space_group": "Immm", "property": "elastic stiffness", "method": {"name": "r²SCAN, from the stresses under strains of about 1% with the atoms relaxed, at 0 K", "program": "dft", "known_error": "In our tests of r²SCAN on semiconductors and insulators without moments, the bulk modulus was typically 6% from the measured one (167 crystals), and the shear modulus 4%, mostly too high (57)."}, "notes": ["The constants are the independent ones, in Voigt's notation, with x along a and y in the plane of a and b.", "The first three moduli are a polycrystal's, as Hill's means of Reuss's and Voigt's bounds, and they give the sound speeds and the Debye temperature. The hydrostatic bulk modulus is a single crystal's, in the limit of zero pressure. The minimum conductivity is Cahill's estimate of what vibrations alone would carry in the same solid fully disordered, at high temperature, and isn't the crystal's.", "An elastically stable crystal can still have unstable vibrations.", "The remaining notes are on the crystal's structure and ground state.", "The gap in r²SCAN is typically 20 to 30% too narrow, by our tests."], "values": {"bulk_modulus_GPa": 117, "shear_modulus_GPa": 68.2, "young_modulus_GPa": 171, "poisson_ratio": 0.26, "elastically_stable": true, "elastic_constants_GPa": {"C11": 176, "C12": 108, "C13": 70.0, "C22": 217, "C23": 49.8, "C33": 206, "C44": 75.8, "C55": 48.3, "C66": 118}, "density_g_per_cm3": 4.9, "hydrostatic_bulk_modulus_GPa": 116, "bulk_modulus_bounds_GPa": [116, 117], "shear_modulus_bounds_GPa": [63.2, 73.1], "universal_anisotropy_index": 0.79, "bulk_over_shear_modulus": 1.71, "young_moduli_along_x_y_z_GPa": [112, 150, 177], "linear_compressibilities_along_x_y_z_per_TPa": [2.88, 2.42, 3.3], "longitudinal_sound_speed_km_per_s": 6.51, "transverse_sound_speed_km_per_s": 3.73, "mean_sound_speed_km_per_s": 4.15, "debye_temperature_K": 522, "minimum_lattice_thermal_conductivity_W_per_m_K": 1.4}, "structure": {"cell": {"a": 3.593, "b": 4.175, "c": 10.579}, "sites": [["Ba", "2a", 0, 0, 0], ["Mg", "4i", 0, 0, 0.3089], ["O", "2c", 0.5, 0.5, 0], ["O", "4j", 0.5, 0, 0.2163]], "relaxed_in": "r²SCAN", "starting_structure": "a calculated one from the Open Quantum Materials Database"}, "ground_state": {"method": "r²SCAN", "program": "dft", "energy_above_hull_meV_per_atom": 46, "magnetic_order": "none"}, "run_times": {"this_property": ["r²SCAN relaxation in a fixed cell for the elastic constants, 6 runs (6 atoms, 240 k-points): from 7 s (3 steps) to 22 s (4 steps) on 4 vCPUs, summing to 70 s."]}}